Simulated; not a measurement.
{"formula": "Yb2Ni12P7", "space_group": "P-6", "property": "sound speeds, the Debye temperature, and rough estimates of the thermal conductivity", "method": {"name": "Christoffel's equation for sound, starting from the crystal as relaxed in BLYP", "program": "dft", "in_general": "The elastic constants, from strained cells in the ground state's own method, give the speeds and the Debye temperature. Cahill's model gives the conductivity of a glass, and Slack's formula a rough one for the crystal, with no scattering calculated and the anharmonicity guessed from Poisson's ratio. In our test on 51 measured crystals, with r²SCAN's elastic constants, Slack's was typically off by a factor of 2.6, either way. The ground state's own program gives the stresses. Our own scripts fit the elastic constants to them, and apply the published formulas."}, "caution": "Some of these results are doubtful; see the notes after them.", "structure": {"cell": {"a": 9.22, "c": 3.767}, "sites": [["Yb", "1a", 0, 0, 0], ["Yb", "1d", "1/3", "2/3", 0.5], ["Ni", "3j", 0.0957, 0.3958, 0], ["Ni", "3j", 0.3925, 0.2168, 0], ["Ni", "3k", 0.0497, 0.7638, 0.5], ["Ni", "3k", 0.5439, 0.1269, 0.5], ["P", "1e", "2/3", "1/3", 0], ["P", "3j", 0.0813, 0.6358, 0], ["P", "3k", 0.2625, 0.0406, 0.5]], "relaxed_in": "BLYP", "starting_structure": "a calculated one from the Materials Project"}, "values": {"longitudinal_sound_speed_of_a_polycrystal_in_km/s": null, "shear_sound_speed_of_a_polycrystal_in_km/s": null, "Debye_mean_of_the_sound_speeds_in_km/s": null, "highest_sound_speed_in_any_direction_in_km/s": null, "lowest_sound_speed_in_any_direction_in_km/s": null, "acoustic_impedance_of_a_polycrystal_in_MRayl": null, "Debye_temperature_from_the_elastic_constants_in_K": null, "least_lattice_thermal_conductivity_at_300_K_by_Cahill's_model_in_W/(m_K)": null, "lattice_thermal_conductivity_at_300_K_by_Slack's_formula_in_W/(m_K)": null}, "notes_on_the_results": {"notes": ["Sound, from the elastic constants by the DFT code's BLYP: there are no speeds to give.", "Stiffness: a strain of about 2% moves atoms by up to 0.32 Å, too far for the stresses to be taken as linear in it, so there are no reliable elastic constants. The crystal is very soft along that motion, or unstable. Atoms of the site Ni4 move furthest, one of them roughly along [102], under the strain ε₁ = +2%, ε₄ = +3% (x along a and y in the plane of a and b).", "A linear fit to the stresses all the same gives, in GPa, C₁₁ = 190, C₁₂ = 101, C₁₃ = 75.5, C₃₃ = 179, C₄₄ = 29.6 (atoms relaxed under strains of about 2%, x along a and y in the plane of a and b). Hill's mean of those gives a bulk modulus of 118 GPa and a shear modulus of 40.0 GPa. These numbers may be far off, and don't count as results."]}, "run_times": {"this_calculation": ["BLYP relaxation in a fixed cell for the elastic constants, 3 runs (21 atoms, 1,152 k-points): from 6.8 min (5 steps) to 39 min (6 steps) on 16 vCPUs (AMD EPYC), summing to 58 min.", "BLYP relaxation in a fixed cell for the elastic constants (21 atoms, 1,152 k-points, 15 steps): 56 min on 32 vCPUs (AMD EPYC).", "BLYP relaxation in a fixed cell for the elastic constants, with its SCF unconverged (21 atoms, 1,152 k-points): 4.3 min on 16 vCPUs (AMD EPYC).", "Together these used 46 vCPU-hours."]}}